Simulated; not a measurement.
{"material": "P4/mmm MnAl(001) on F-43m CdS(100)", "family": "metals on semiconductors and insulators", "design": {"substrate": "CdS F-43m", "film": "MnAl", "fit": 1}, "method": "One abrupt interface between two stoichiometric slabs in vacuum, at 0 K, with the film strained to the substrate. Indices are on the axes of each space group's standard setting. Each crystal was relaxed beforehand in r²SCAN+rVV10 in VASP. The learned potential PET-MAD ranked its faces and endings, and with D3 chose the arrangement, and but for magnetic metals and some other magnets set the film's thinning and inner displacements and each slab's far face, which DFT holds as they are. r²SCAN+rVV10 in our DFT code (PAW, 480 eV, dipole correction) relaxed up to 6 Å on each side of the interface, and the same atoms of each slab alone, for up to three pairs of endings. The values are those of the pair with the highest work of separation less the cost of its two cuts, which is the potential's less what the bare slabs gain in DFT. Band edges are those of the unstrained bulk crystals in HSE06, plus any spin–orbit shift from r²SCAN in VASP, lined up by the atoms' potentials in each slab's middle, and followed to the interface along any field there.", "check_against_measurements": {"summary": "The barriers were compared with published measurements on 249 pairs, whatever face was measured and with a pair's two barriers related by its measured gap, and were 0.45 eV off for electrons and 0.53 for holes (root mean square), with the largest misses on wide gaps. Their differences between two substrates under one metal beat predicting none, though for electrons only narrowly without the gaps of over 5 eV, but those between two metals on one substrate didn't: they were 0.44 eV off against 0.38, though 70% of those measured at 0.2 eV or more had the right sign. The works were compared with those of 62 pairs, mostly from liquid drops on ceramics or glass and then raised by 28% (the median by which the solid metals' calculated surface energies exceed their liquids' measured surface tensions), and were 0.76 J/m² too high on average, most of all on nitrides, SiC and diamond, and their differences were worse than predicting none (1.04 against 0.54 J/m²). The dipole is unchecked. Where two metals' barriers were calculated to differ by 0.65 eV or more, the measured difference was typically a third of that, so a ranking of metals is the calculation's, and may not hold in real contacts. The 25 electron barriers that were calculated at 0.6 eV or less, with 1.5 eV or more for holes, were 0.5 eV too low on average. About a fifth of the library was added after this comparison: most of its magnets, ordered alloys and semimetals, every crystal of over 24 atoms, and those with Pr, Nd or a noble gas. Eleven electron barriers with those metals, seven of them Cr's, were then 0.77 eV off, or 0.43 without Cr on BN, which was 2.2 eV too low. Three more were stopped unfinished.", "properties": {"electron barrier": {"bar": "missed, with an error in a change of substrate of 0.63 eV, against a bar of 0.40 and 1.31 for predicting no change", "least_change_taken_as_resolved": "0.65 eV"}, "hole barrier": {"bar": "missed, with an error in a change of substrate of 0.80 eV, against a bar of 0.40 and 1.71 for predicting no change", "least_change_taken_as_resolved": "0.8 eV"}}, "failed": {"a barrier's change between two metals on one substrate": "an error of 0.44 eV, against a bar of 0.40 and 0.38 for predicting no change", "work of separation": "an error in a change of 1.04 J/m², against a bar of 0.45 and 0.54 for predicting no change"}}, "known_limit": "Against measurements of liquid metals on crystals with a gap, this method's works of separation did worse than predicting no change. They are those of ideal, clean faces, and can be many times the measured ones, above all on diamond, SiC and nitrides. Our DFT code often warns that a k-mesh, which is shifted off Γ, lacks the crystal's symmetry. For 107 bulk crystals with that warning, the HSE06 gaps were within 0.1 eV of VASP's. Its effect on the slabs is untested.", "warnings": ["r²SCAN often makes a magnetic metal's moments too large, as it may MnAl's.", "Nothing tests how far the two crystals would react in time, or whether this interface could be grown. Other faces, endings or oxygen contents can give very different values."], "caution": "Some of these results are doubtful; see the notes after them.", "substrate": {"formula": "CdS", "space_group": "F-43m", "lattice_lengths_A": [5.862, 5.862, 5.862], "face": "(100)", "cells_in_the_ending": 2, "outer_planes_before_relaxing": "S, Cd₂ at 1.5 Å, S₂ at 2.9 Å", "on_the_relaxed_bare_face": "each element's outermost atom lies at a depth of 0.0 Å for S and 0.8 Å for Cd", "hse06_gap_eV": 2.11, "r2scan_rvv10_gap_without_spin_orbit_coupling_eV": 1.5, "spin_orbit_coupling_included": true, "bare_ionisation_energy_eV": 6.14, "bare_electron_affinity_eV": 4.03}, "film": {"formula": "MnAl", "space_group": "P4/mmm", "lattice_lengths_A": [2.79, 2.79, 3.52], "face": "(001)", "cells_in_the_ending": 1, "outer_planes_before_relaxing": "Mn, Al at 1.8 Å", "on_the_relaxed_bare_face": "each element's outermost atom lies at a depth of 0.0 Å for Mn and 1.8 Å for Al", "note": "The lattice lengths are the unstrained crystal's, and the bare levels the strained film's.", "bare_work_function_eV": 3.82}, "fit": "9 cells of MnAl(001) on 4 of CdS(100), with [010] along [01-1], in 68.7 Å² and 136 atoms; the film is strained by −1.0% and −1.0% in the plane and +1.1% along its normal", "values": {"electron_barrier_eV": 0.7, "hole_barrier_eV": 1.41, "work_of_separation_J_per_m2": 2.07, "shortest_distance_across_A": 2.27, "interface_dipole_eV": -0.91}, "standard_errors": {}, "definitions": {"electron_barrier_eV": "The substrate's conduction edge less the Fermi level.", "hole_barrier_eV": "The Fermi level less the substrate's valence edge.", "work_of_separation_J_per_m2": "The energy to part the interface into two relaxed slabs, with the film still strained.", "shortest_distance_across_A": "The shortest distance between an atom of the substrate and one of the film.", "interface_dipole_eV": "How far joining raises the film's levels against the substrate's, from where a common vacuum level puts them."}, "search": ["the learned potential PET-MAD, with D3's dispersion, relaxed 32 placings of 4 pairs of endings, and has a work of separation of 2.80 J/m² for this one", "CdS(100) is made neutral by a partly filled outer plane, and ends, before relaxing and in 2 cells of its face, in S, Cd₂ at 1.5 Å, S₂ at 2.9 Å", "MnAl ends, before relaxing and in one cell of its face, in Mn, Al at 1.8 Å", "the potential has no spin, and was given Cr in place of Mn", "in the search, magnetic MnAl kept its bulk's structure throughout"], "other_endings": ["in the same DFT with MnAl ending in Al, Mn at 1.8 Å, which ranks 0.36 J/m² behind: electron barrier 0.65 eV, hole barrier 1.46 eV, dipole −0.27 eV and work of separation 1.69 J/m², with a bare work function of 4.41 eV for MnAl and Al–S nearest across (its joined cell's furthest atom, of S, moved 0.78 Å; less sure, for a rearranged bare slab)", "in the same DFT with CdS ending in Cd, S₂ at 1.5 Å, Cd₂ at 2.9 Å and MnAl ending in Al, Mn at 1.8 Å, which ranks 0.55 J/m² behind: electron barrier −0.01 eV, hole barrier 2.12 eV, dipole +0.32 eV and work of separation 1.21 J/m², with a bare ionisation energy of 6.21 eV for CdS, a bare work function of 4.41 eV for MnAl and Al–S nearest across (its joined cell's furthest atom, of Cd, moved 2.56 Å; less sure, for charge in r²SCAN's own bands, a negative barrier, a rearranged joined cell and a rearranged bare slab)"], "bonding": "shortest distance across 2.27 Å (Mn–S, the film's atom first); contacts within 1.17 times their covalent radii and 0.7 Å of both atoms' shortest: Mn–S 11.6 per nm² at 2.27–2.54 Å, Mn–Cd 13.1 per nm² at 2.73–3.17 Å", "magnetism": ["bulk MnAl is antiferromagnetic, with 3.1 µB on Mn, which came lowest from 6 collinear starts in VASP's r²SCAN before it was relaxed, by 30 meV for each magnetic atom; longer and non-collinear orders weren't tried, and the real crystal's may differ", "in our DFT code's spheres, which differ from VASP's, its magnetic atoms nearest the interface have 3.1 to 3.7 µB on Mn, against 3.8 µB on Mn at the bare face; inside the slab they have 3.0 µB on Mn", "MnAl's cells are counted as magnetic ones, and its slab's moments needn't cancel", "with spins started as in the bulk, the joined cell has 2.5 µB, and its parts 8.5"], "moments_of_the_structures_atoms_bohr_magnetons": [0.0, -0.0, 0.0, 0.0, 0.0, 0.0, 0.0, 0.0, 0.0, 0.0, 0.0, 0.0, 0.0, 0.0, 0.0, 0.0, 0.0, -0.0, 0.0, -0.0, 0.0, 0.0, 0.0, 0.0, 0.0, -0.0, 0.0, 0.01, -0.01, -0.02, -0.02, -0.05, -0.0, 0.0, -0.0, 0.0, 0.0, 0.0, 0.0, 0.0, 0.0, 0.0, 0.0, 0.0, 0.0, 0.0, 0.0, 0.0, 0.0, 0.0, 0.0, 0.0, 0.0, 0.0, 0.0, 0.0, 0.0, 0.0, -0.0, -0.02, 0.01, -0.02, -0.02, -0.04, 0.02, -3.05, -0.0, 3.04, -0.01, -3.14, -0.03, 3.4, 0.02, -3.05, -0.01, 3.04, -0.01, -3.17, -0.01, 3.31, 0.02, -3.04, -0.01, 3.05, -0.01, -3.17, -0.02, 3.62, 0.02, -3.05, -0.01, 3.03, -0.0, -3.15, -0.02, 3.47, 0.02, -3.04, -0.01, 3.04, -0.01, -3.15, -0.01, 3.43, 0.02, -3.05, -0.0, 3.04, -0.01, -3.15, -0.03, 3.24, 0.02, -3.04, -0.01, 3.04, -0.0, -3.15, -0.02, 3.39, 0.02, -3.04, -0.01, 3.05, -0.01, -3.16, -0.0, 3.72, 0.02, -3.05, -0.01, 3.04, -0.0, -3.17, -0.02, 3.13], "structure": {"cell_A": [[0.0, 8.29, 0.0], [-8.29, 0.0, 0.0], [0.0, 0.0, 50.4]], "symbols": "S Cd Cd S S Cd Cd S S Cd Cd S S Cd Cd S S Cd Cd S S Cd Cd S S Cd Cd S S Cd Cd S S Cd Cd S S Cd Cd S S Cd Cd S S Cd Cd S S Cd Cd S S Cd Cd S S Cd Cd S S Cd Cd S Al Mn Al Mn Al Mn Al Mn Al Mn Al Mn Al Mn Al Mn Al Mn Al Mn Al Mn Al Mn Al Mn Al Mn Al Mn Al Mn Al Mn Al Mn Al Mn Al Mn Al Mn Al Mn Al Mn Al Mn Al Mn Al Mn Al Mn Al Mn Al Mn Al Mn Al Mn Al Mn Al Mn Al Mn Al Mn Al Mn", "substrate_atoms": 64, "positions_from_the_learned_potential_A": [[-6.32, 4.14, 6.67], [-6.19, 2.54, 8.43], [-2.04, 1.6, 8.42], [-8.28, 2.07, 9.83], [-8.27, 6.22, 9.83], [-8.27, 8.29, 11.3], [-0.02, 4.15, 11.3], [-6.22, 4.15, 12.76], [-2.07, 4.15, 12.76], [-2.07, 6.22, 14.22], [-2.07, 2.07, 14.22], [-0.0, 2.07, 15.69], [-0.0, 6.22, 15.69], [-4.15, 4.15, 17.15], [0.0, 4.15, 17.15], [-6.22, 4.15, 18.62], [-2.07, 4.15, 18.62], [-6.22, 2.07, 20.08], [-2.07, 2.07, 20.08], [-0.0, 2.07, 21.55], [-0.0, 6.22, 21.55], [-4.15, 4.15, 23.02], [0.0, 4.15, 23.02], [-6.22, 4.15, 24.48], [-2.07, 4.15, 24.48], [-2.1, 6.19, 25.94], [-2.09, 2.09, 25.94], [-8.27, 1.87, 27.37], [-0.02, 6.1, 27.42], [-0.22, 8.13, 29.02], [-8.22, 3.94, 28.85], [-2.72, 5.22, 30.03], [-2.17, 8.28, 6.67], [-2.05, 6.68, 8.43], [-6.19, 5.75, 8.42], [-4.14, 6.21, 9.83], [-4.13, 2.08, 9.83], [-4.13, 4.14, 11.3], [-4.17, 0.0, 11.3], [-2.07, 0.0, 12.76], [-6.22, 0.0, 12.76], [-6.22, 2.07, 14.22], [-6.22, 6.22, 14.22], [-4.15, 6.22, 15.69], [-4.15, 2.07, 15.69], [0.0, 0.0, 17.15], [-4.15, 0.0, 17.15], [-2.07, 0.0, 18.62], [-6.22, 0.0, 18.62], [-2.07, 6.22, 20.08], [-6.22, 6.22, 20.08], [-4.15, 6.22, 21.55], [-4.15, 2.07, 21.55], [0.0, 0.0, 23.02], [-4.15, 0.0, 23.02], [-2.07, 0.0, 24.48], [-6.22, 0.0, 24.48], [-6.13, 2.04, 25.97], [-6.26, 6.25, 25.91], [-4.18, 6.38, 27.35], [-4.1, 2.22, 27.5], [-5.14, 4.38, 28.77], [-3.23, 0.12, 28.82], [-5.67, 8.08, 30.01], [-5.56, 8.06, 43.73], [-6.94, 6.68, 41.95], [-5.56, 8.06, 40.17], [-6.94, 6.68, 38.39], [-5.56, 8.06, 36.62], [-6.94, 6.68, 34.84], [-5.56, 8.06, 33.06], [-6.94, 6.68, 31.28], [-5.56, 2.54, 43.73], [-6.94, 1.16, 41.95], [-5.56, 2.54, 40.17], [-6.94, 1.16, 38.39], [-5.56, 2.54, 36.62], [-6.94, 1.16, 34.84], [-5.56, 2.54, 33.06], [-6.94, 1.16, 31.28], [-5.56, 5.3, 43.73], [-6.94, 3.92, 41.95], [-5.56, 5.3, 40.17], [-6.94, 3.92, 38.39], [-5.56, 5.3, 36.62], [-6.94, 3.92, 34.84], [-5.56, 5.3, 33.06], [-6.94, 3.92, 31.28], [-2.8, 8.06, 43.73], [-4.18, 6.68, 41.95], [-2.8, 8.06, 40.17], [-4.18, 6.68, 38.39], [-2.8, 8.06, 36.62], [-4.18, 6.68, 34.84], [-2.8, 8.06, 33.06], [-4.18, 6.68, 31.28], [-2.8, 2.54, 43.73], [-4.18, 1.16, 41.95], [-2.8, 2.54, 40.17], [-4.18, 1.16, 38.39], [-2.8, 2.54, 36.62], [-4.18, 1.16, 34.84], [-2.8, 2.54, 33.06], [-4.18, 1.16, 31.28], [-2.8, 5.3, 43.73], [-4.18, 3.92, 41.95], [-2.8, 5.3, 40.17], [-4.18, 3.92, 38.39], [-2.8, 5.3, 36.62], [-4.18, 3.92, 34.84], [-2.8, 5.3, 33.06], [-4.18, 3.92, 31.28], [-0.03, 8.06, 43.73], [-1.41, 6.68, 41.95], [-0.03, 8.06, 40.17], [-1.41, 6.68, 38.39], [-0.03, 8.06, 36.62], [-1.41, 6.68, 34.84], [-0.03, 8.06, 33.06], [-1.41, 6.68, 31.28], [-0.03, 2.54, 43.73], [-1.41, 1.16, 41.95], [-0.03, 2.54, 40.17], [-1.41, 1.16, 38.39], [-0.03, 2.54, 36.62], [-1.41, 1.16, 34.84], [-0.03, 2.54, 33.06], [-1.41, 1.16, 31.28], [-0.03, 5.3, 43.73], [-1.41, 3.92, 41.95], [-0.03, 5.3, 40.17], [-1.41, 3.92, 38.39], [-0.03, 5.3, 36.62], [-1.41, 3.92, 34.84], [-0.03, 5.3, 33.06], [-1.41, 3.92, 31.28]], "relaxed_positions_A": [[-6.32, 4.14, 6.67], [-6.19, 2.54, 8.43], [-2.04, 1.6, 8.42], [-8.28, 2.07, 9.83], [-8.27, 6.22, 9.83], [-8.27, 8.29, 11.3], [-0.02, 4.15, 11.3], [-6.22, 4.15, 12.76], [-2.07, 4.15, 12.76], [-2.07, 6.22, 14.22], [-2.07, 2.07, 14.22], [0.0, 2.07, 15.69], [0.0, 6.22, 15.69], [-4.15, 4.15, 17.15], [0.0, 4.15, 17.15], [-6.22, 4.15, 18.62], [-2.07, 4.15, 18.62], [-6.22, 2.07, 20.08], [-2.07, 2.07, 20.08], [0.0, 2.07, 21.55], [0.0, 6.22, 21.55], [-4.15, 4.15, 23.02], [0.0, 4.15, 23.02], [-6.22, 4.15, 24.48], [-2.07, 4.15, 24.48], [-2.12, 6.19, 25.93], [-2.09, 2.1, 25.95], [-8.28, 1.94, 27.4], [-0.03, 6.14, 27.39], [-0.22, 8.15, 28.96], [-8.19, 4.03, 28.88], [-2.66, 5.06, 29.93], [-2.17, 8.28, 6.67], [-2.05, 6.68, 8.43], [-6.19, 5.75, 8.42], [-4.14, 6.21, 9.83], [-4.13, 2.08, 9.83], [-4.13, 4.14, 11.3], [-4.17, 0.0, 11.3], [-2.07, 0.0, 12.76], [-6.22, 0.0, 12.76], [-6.22, 2.07, 14.22], [-6.22, 6.22, 14.22], [-4.15, 6.22, 15.69], [-4.15, 2.07, 15.69], [0.0, 0.0, 17.15], [-4.15, 0.0, 17.15], [-2.07, 0.0, 18.62], [-6.22, 0.0, 18.62], [-2.07, 6.22, 20.08], [-6.22, 6.22, 20.08], [-4.15, 6.22, 21.55], [-4.15, 2.07, 21.55], [0.0, 0.0, 23.02], [-4.15, 0.0, 23.02], [-2.07, 0.0, 24.48], [-6.22, 0.0, 24.48], [-6.14, 2.04, 25.98], [-6.26, 6.25, 25.91], [-4.19, 6.35, 27.35], [-4.1, 2.21, 27.52], [-5.12, 4.33, 28.78], [-3.21, 0.08, 28.77], [-5.72, 8.07, 29.86], [-5.56, 8.02, 43.81], [-6.94, 6.64, 42.03], [-5.56, 8.02, 40.25], [-6.94, 6.64, 38.47], [-5.56, 8.02, 36.7], [-6.95, 6.63, 34.88], [-5.58, 8.0, 33.12], [-6.97, 6.63, 31.25], [-5.56, 2.49, 43.81], [-6.94, 1.11, 42.03], [-5.56, 2.49, 40.25], [-6.94, 1.11, 38.47], [-5.56, 2.49, 36.7], [-6.95, 1.11, 34.86], [-5.56, 2.49, 33.07], [-7.0, 1.1, 31.3], [-5.56, 5.25, 43.81], [-6.94, 3.87, 42.03], [-5.56, 5.25, 40.25], [-6.94, 3.87, 38.47], [-5.56, 5.25, 36.7], [-6.94, 3.88, 34.89], [-5.56, 5.27, 33.07], [-6.86, 3.87, 31.26], [-2.8, 8.02, 43.81], [-4.18, 6.64, 42.03], [-2.8, 8.02, 40.25], [-4.18, 6.64, 38.47], [-2.8, 8.02, 36.7], [-4.18, 6.64, 34.87], [-2.82, 8.01, 33.05], [-4.2, 6.62, 31.22], [-2.8, 2.49, 43.81], [-4.18, 1.11, 42.03], [-2.8, 2.49, 40.25], [-4.18, 1.11, 38.47], [-2.8, 2.49, 36.7], [-4.19, 1.11, 34.88], [-2.79, 2.46, 33.05], [-4.25, 1.09, 31.28], [-2.8, 5.25, 43.81], [-4.18, 3.87, 42.03], [-2.8, 5.25, 40.25], [-4.18, 3.87, 38.47], [-2.8, 5.25, 36.7], [-4.17, 3.87, 34.87], [-2.78, 5.28, 33.12], [-4.12, 3.89, 31.36], [-0.04, 8.02, 43.81], [-1.42, 6.64, 42.03], [-0.04, 8.02, 40.25], [-1.42, 6.64, 38.47], [-0.04, 8.02, 36.7], [-1.41, 6.64, 34.89], [-0.07, 8.01, 33.05], [-1.44, 6.66, 31.2], [-0.04, 2.49, 43.81], [-1.42, 1.11, 42.03], [-0.04, 2.49, 40.25], [-1.42, 1.11, 38.47], [-0.04, 2.49, 36.7], [-1.43, 1.1, 34.89], [-0.03, 2.48, 33.04], [-1.47, 1.1, 31.18], [-0.04, 5.25, 43.81], [-1.42, 3.87, 42.03], [-0.04, 5.25, 40.25], [-1.42, 3.87, 38.47], [-0.04, 5.25, 36.7], [-1.41, 3.87, 34.87], [-0.01, 5.27, 33.05], [-1.34, 3.88, 31.35]], "largest_force_eV_per_A": 0.071}, "notes_on_the_results": {"warnings": ["CdS's bare levels, and so the dipole, are those of its partly filled plane, and may be far from a real surface's. So may the line-up, where the crystals hardly bond.", "The MnAl that is made as a ferromagnet has extra Mn (Fang et al., Sci. Rep. 8, 2525), which this crystal lacks.", "Alone, the slab of CdS has rearranged, moving an atom of Cd by 2.0 Å. Its bare levels are that slab's, and the work is measured against it."]}, "run_times": ["structure search with the learned potential PET-MAD and D3 (136 atoms): 272 s on 16 vCPUs (AMD EPYC).", "r²SCAN+rVV10 potentials and edges of a bulk crystal in our DFT code (2 atoms): 13 s on 16 vCPUs (Intel Xeon).", "HSE06 band edges of a bulk crystal in our DFT code (2 atoms): 7 s on 16 vCPUs (Intel Xeon).", "r²SCAN+rVV10 relaxation of a slab in our DFT code, 7 runs (64 to 136 atoms): 32 to 3,295 s each on 16 vCPUs (Intel Xeon).", "r²SCAN+rVV10 single point of a slab in our DFT code, 3 runs (136 atoms): 462 to 907 s each on 60 vCPUs (AMD EPYC, Intel Xeon).", "r²SCAN+rVV10 single point of a slab in our DFT code, 4 runs (64 to 72 atoms): 15 to 170 s each on 16 vCPUs (Intel Xeon)."]}